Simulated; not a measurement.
{"formula": "Zr2Ag2Zn15", "space_group": "R-3m", "property": "orbital make-up of the electronic states", "method": {"name": "r²SCAN, with Löwdin's projections of the states", "program": "our DFT code", "known_error": "In our tests on 61 crystals, our DFT code and VASP agreed within 0.05 eV on a centre and 1 point on a share nine times in ten, but another choice of orbitals often changes a share by 10 to 60% of itself, and typically moves a centre by 0.1 eV, or by 0.3 for an early metal's d and 0.7 for a metal's p."}, "notes": ["Our DFT code projects the states on free atoms' orbitals, made orthogonal by Löwdin's method, and our own script averages over energy, so counts and shares are approximate.", "A shell's centre is the mean energy of the middle 80% of its filled states, over all its element's atoms, and its marks are the means around their 10% and 90% points. Its count includes its share of the bonds, so a formally empty shell has one too.", "In our tests against measurement (in arXiv:1505.05245 and arXiv:2007.11150), r²SCAN put the d states of Zn and Cd 1.6 to 3.2 eV too high.", "Energies are from the Fermi level, and states are counted down to −12 eV, or −17 for Zr 4d and Zn 3d. A shell may have gaps between its marks, so its centre is a mean and needn't be a level. Weight in a distant band can pull a mark far out, and the centre too.", "Densities of states are of both spins, and are converged to about 5%, except beside narrow peaks and in dips. Those at the Fermi level are averaged over about 0.1 eV, so beside a steep edge they take in its tail."], "caution": "Some of these results are doubtful; see the notes after them.", "values": {"filled_shells": {"Zr 4d": {"electrons_per_atom": 3.7, "centre_eV": -1.8, "lower_mark_eV": -5.8, "upper_mark_eV": -0.3}, "Ag 4d": {"electrons_per_atom": 9.8, "centre_eV": -5.36, "lower_mark_eV": -6.8, "upper_mark_eV": -4.3}, "Zn 3d": {"electrons_per_atom": 10.0, "centre_eV": -7.83, "lower_mark_eV": -8.6, "upper_mark_eV": -7.2}}, "states_at_the_fermi_level_per_eV_per_atom": 0.27, "mean_states_per_eV_per_atom_in_ranges_from_the_fermi_level": {"−1.5 to 0 eV": 0.36, "−0.3 to 0 eV": 0.28, "0 to 0.3 eV": 0.23, "0 to 1.5 eV": 0.27}, "shares_at_the_fermi_level_percent": {"Zr 4d": 43, "Zn 3d": 2, "Ag 4d": 1, "the rest": 53}, "states_at_the_fermi_level_per_eV_per_atom_of_its_element": {"Zr 4d": 1.13, "Ag 4d": 0.033, "Zn 3d": 0.007}}, "structure": {"cell": {"a": 8.785, "c": 12.821}, "sites": [["Zr", "6c", 0, 0, 0.3447], ["Ag", "6c", 0, 0, 0.1079], ["Zn", "9d", 0.5, 0, 0.5], ["Zn", "18f", 0.3026, 0, 0], ["Zn", "18h", 0.1602, 0.8398, 0.4854]], "relaxed_in": "r²SCAN", "starting_structure": "a calculated one from the Alexandria database"}, "ground_state": {"method": "r²SCAN", "program": "our DFT code", "energy_above_hull_meV_per_atom": 8, "magnetic_order": "none"}, "notes_on_the_results": {"notes": ["Within 1.5 eV of the Fermi level the density of states, per eV and atom and averaged over about 0.1 eV, is highest (0.44) at −1.20 eV. Within 1.5 eV of the Fermi level it is lowest (0.22) at +0.20 eV.", "The rest of the states lies in shells that aren't named, such as most elements' outer s, or in no orbital, as between the atoms. At the Fermi level it is so large that the named shells are a poor description. Most metals' empty p shells aren't projected on, so their neighbours' counts and shares take in part of that weight."]}, "run_times": {"this_property": ["Our DFT code, r²SCAN single point with density of states (19 atoms, 6×6×6 k-mesh, 10×10×10 k-mesh for the density of states): 35 s on 16 vCPUs (AMD EPYC)."]}}